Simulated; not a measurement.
{"formula": "Ni(NH2SO3)2·4H2O", "space_group": "P-1", "property": "orbital make-up of the electronic states", "method": {"name": "r²SCAN+U+rVV10 (U = 2.4 eV on Ni), with Löwdin's projections of the states", "program": "our DFT code", "known_error": "In our tests on eleven compounds of Cr to Ni, VASP's U, which acts on other orbitals than our DFT code's, gave the d states 1 to 9 points more of the valence edge, in one made the lowest empty state another band's, and moved the d states' centre up by up to 0.4 eV and the anion's p down by up to 0.6 in the five where those were compared, while another choice of orbitals often changes a share by 10 to 60% of itself."}, "notes": ["Our DFT code projects the states on free atoms' orbitals, made orthogonal by Löwdin's method, and our own script averages over energy, so counts and shares are approximate.", "A shell's centre is the mean energy of the middle 80% of its filled states, over all its element's atoms, and its marks are the means around their 10% and 90% points. Its count includes its share of the bonds, so a formally empty shell has one too.", "What a shell has below the lowest energy that is counted, as in the 2s bands of N, O and F, is left out, so its count can be short.", "Energies are from the valence-band top, and states are counted down to −12 eV. A shell may have gaps between its marks, so its centre is a mean and needn't be a level. Weight in a distant band can pull a mark far out, and the centre too.", "The U lowers the filled states of the shell that it acts on and raises the empty ones, so these figures depend on its size.", "The shares of the highest filled and the lowest empty state are means over any states that are degenerate with them. Those within 0.3 eV can differ, since a flatter band nearby can outweigh that state.", "The rest of the states lies in shells that aren't named, such as most elements' outer s, or in no orbital, as between the atoms. Most metals' empty p shells aren't projected on, so their neighbours' counts and shares take in part of that weight.", "The remaining notes are on the crystal's structure and ground state.", "In our tests on oxides of divalent Mn or Ni, the gap in r²SCAN with a U was mostly too narrow, by up to 1.8 eV.", "r²SCAN+U+rVV10 can choose the wrong magnetic order, or give one to a crystal that really has none."], "caution": "The crystal's structure or ground state is in some doubt; see the notes after the results.", "values": {"filled_shells": {"N 2p": {"electrons_per_atom": 4.3, "centre_eV": -5.08, "lower_mark_eV": -8.7, "upper_mark_eV": -1.2}, "H 1s": {"electrons_per_atom": 0.4, "centre_eV": -7.29, "lower_mark_eV": -9.1, "upper_mark_eV": -4.4}, "Ni 3d": {"electrons_per_atom": 8.2, "centre_eV": -2.11, "lower_mark_eV": -5.0, "upper_mark_eV": -0.7}, "S 3p": {"electrons_per_atom": 1.3, "centre_eV": -6.77, "lower_mark_eV": -8.6, "upper_mark_eV": -4.3}, "O 2p": {"electrons_per_atom": 4.9, "centre_eV": -3.61, "lower_mark_eV": -7.6, "upper_mark_eV": -1.1}}, "shares_within_0.3_eV_of_the_valence_band_top_percent": {"N 2p": 36, "O 2p": 33, "Ni 3d": 24, "the rest": 6}, "shares_within_0.3_eV_of_the_conduction_band_bottom_percent": {"Ni 3d": 84, "O 2p": 6, "N 2p": 3, "H 1s": 1, "S 3p": 1, "the rest": 5}, "shares_of_the_highest_filled_state_percent": {"N 2p": 37, "O 2p": 34, "Ni 3d": 24, "the rest": 5}, "shares_of_the_lowest_empty_state_percent": {"Ni 3d": 83, "N 2p": 4, "O 2p": 4, "H 1s": 2, "S 3p": 1, "the rest": 6}, "other_spins_edge_below_the_valence_band_top_eV": 0.62, "other_spins_edge_above_the_conduction_band_bottom_eV": 0.76, "top_and_bottom_have_opposite_spins": true}, "structure": {"cell": {"a": 6.462, "b": 6.575, "c": 6.648, "alpha": 88.75, "beta": 66.87, "gamma": 67.61}, "sites": [["N", "2i", 0.3038, 0.702, 0.8062], ["H", "2i", 0.1634, 0.8279, 0.3002], ["H", "2i", 0.1956, 0.0512, 0.2907], ["H", "2i", 0.2775, 0.6725, 0.6686], ["H", "2i", 0.247, 0.1835, 0.6938], ["H", "2i", 0.2736, 0.5857, 0.9061], ["H", "2i", 0.2576, 0.2362, 0.9196], ["Ni", "1a", 0, 0, 0], ["S", "2i", 0.396, 0.3508, 0.2752], ["O", "2i", 0.1088, 0.9746, 0.2551], ["O", "2i", 0.1543, 0.2154, 0.8545], ["O", "2i", 0.2557, 0.5709, 0.4096], ["O", "2i", 0.369, 0.3419, 0.069], ["O", "2i", 0.3586, 0.1725, 0.399]], "relaxed_in": "r²SCAN+U+rVV10 (U = 2.4 eV on Ni)", "starting_structure": "a calculated one from the Open Quantum Materials Database"}, "ground_state": {"method": "r²SCAN+U+rVV10", "program": "our DFT code", "energy_above_hull_meV_per_atom": 60, "magnetic_order": "ferromagnetic", "kind_of_order_is_decided_in_this_method": false}, "notes_on_the_results": {"notes": ["The remaining notes are on the crystal's structure and ground state.", "The magnetic order is undecided, since the lowest states are too close to rank with confidence.", "The gap depends on the order: in r²SCAN+U+rVV10 and on the same k-points, another state, with opposed spins and no net moment, has a gap that is 0.05 eV wider."]}, "run_times": {"this_property": ["Our DFT code, r²SCAN+U+rVV10 single point with density of states (27 atoms, 80 k-points, 810-point k-mesh for the density of states, spin-polarised): 2.7 min on 16 vCPUs (Intel Xeon)."]}}